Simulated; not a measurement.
{"formula": "Y2Co3CuGe4", "space_group": "P-4m2", "property": "relaxed structure and formation energy", "method": {"name": "r²SCAN", "program": "dft", "known_error": "On magnetic metals in our tests, it missed measured formation enthalpies by 0.08 eV per atom and volumes by 2% on average. Its competing phases and elements may have used any of our builds. Put on one zero, their energies agreed within 0.13 meV per atom in nine of ten, but about one magnetic run in fifty ended in another state."}, "notes": ["A learned potential took the relaxation's first steps, and DFT finished it. No distortion of lower symmetry was looked for, except any that an order of spins or orbitals brings, so the crystal may be unstable against one.", "The hull is built from a list of measured and predicted phases of these elements, in the same method. Most of those were relaxed by a learned potential and then loosely by DFT, which in a few left the potential's cell as it was.", "In our tests the cohesive energies of 22 transition metals missed by 0.4 eV per atom on average, and a compound carries its elements' errors in proportion.", "The states at the Fermi level are averaged over about 0.1 eV.", "A label such as Co1 counts that element's sites, in the structure's order.", "The formation energy is relative to hcp Y (ferromagnetic in r²SCAN, unlike the real metal; the moments lower that metal by about 40 meV per Y atom), ferromagnetic fcc Co (lower in r²SCAN than its usual form), fcc Cu and diamond Ge.", "Our list of phases has no other structure of this formula, so none was compared.", "r²SCAN puts the magnetic metals Cr, Fe and Co too low in energy beside many of their compounds, so one that has been made can seem unstable, most of all where that element is among its competing phases. In our tests, the formation energies of CoSb, Co₂P, Zr₂Co, HfCo₂, FeGe, FeSi and Cr₃Si lay about 0.1 to 0.2 eV per atom above measured ones, but those of Pt's alloys with Cr or Fe (CrPt₃, FePt, FePt₃ and Fe₃Pt) lay about as far below.", "r²SCAN can give a metal moments that are too large, or that the real one lacks, and can choose the wrong order."], "structure": {"cell": {"a": 4.058, "c": 9.685}, "sites": [["Y", "2g", 0, 0.5, 0.2543], ["Co", "1a", 0, 0, 0], ["Co", "2g", 0, 0.5, 0.6212], ["Cu", "1b", 0.5, 0.5, 0], ["Ge", "1c", 0.5, 0.5, 0.5], ["Ge", "1d", 0, 0, 0.5], ["Ge", "2g", 0, 0.5, 0.8587]], "relaxed_in": "r²SCAN", "before_relaxation": {"source": "a calculated one from the Alexandria database", "space_group": "P-4m2", "cell": {"a": 4.078, "c": 9.765}, "sites": [["Y", "2g", 0, 0.5, 0.2558], ["Co", "1a", 0, 0, 0], ["Co", "2g", 0, 0.5, 0.6241], ["Cu", "1b", 0.5, 0.5, 0], ["Ge", "1c", 0.5, 0.5, 0.5], ["Ge", "1d", 0, 0, 0.5], ["Ge", "2g", 0, 0.5, 0.8615]]}}, "values": {"formation_energy_eV_per_atom": -0.497, "energy_above_hull_meV_per_atom": 59, "cohesive_energy_eV_per_atom": 4.68, "band_gap_eV": 0.0, "states_at_fermi_level_per_eV_per_atom": 0.52, "unenhanced_sommerfeld_coefficient_mJ_per_K2_per_mol_of_atoms": 1.23, "density_g_per_cm3": 7.38, "volume_Å3_per_atom": 15.95, "magnetic_order": "antiferromagnetic", "kind_of_order_is_decided_in_this_method": true, "net_moment_μB_per_formula_unit": 0.0, "dimensions_of_bonding": 3, "is_polar": false, "nearest_neighbours_Å": {"Co–Ge": 2.3, "Cu–Ge": 2.45, "Y–Ge": 3.07}, "neighbours": {"Y": "8 Ge (4 at 3.07 and 4 at 3.13 Å), 6 Co (4 at 3.11 and 2 at 3.19 Å) and 2 Cu at 3.19 Å", "Co1": "4 Ge at 2.45 Å, 4 Cu at 2.87 Å and 4 Y at 3.19 Å", "Co2": "5 Ge (1 at 2.30 and 4 at 2.34 Å) and 4 Y at 3.11 Å", "Cu": "4 Ge at 2.45 Å, 4 Co at 2.87 Å and 4 Y at 3.19 Å", "Ge1 and Ge2": "4 Co at 2.34 Å, 4 Ge at 2.87 Å and 4 Y at 3.13 Å", "Ge3": "3 Co (1 at 2.30 and 2 at 2.45 Å), 2 Cu at 2.45 Å and 4 Y at 3.07 Å"}, "shortest_distances_of_other_pairs_Å": {"Co–Co": 3.71}, "lowest_mixture_of_other_formulas": [{"formula": "YCo2Ge2", "space_group": "I4/mmm", "share_of_atoms": 0.75, "formation_energy_eV_per_atom": -0.557, "structure_is_from": "the Materials Project"}, {"formula": "YCu2Ge2", "space_group": "I4/mmm", "share_of_atoms": 0.25, "formation_energy_eV_per_atom": -0.552, "structure_is_from": "the Materials Project"}], "energy_above_that_mixture_meV_per_atom": 59}, "run_times": {"relaxation_and_ground_state": ["The learned potential PET-OMat, first guess at the structure, which DFT may not use (10 atoms): 14 s on 4 vCPUs (Intel Xeon).", "r²SCAN single point, 5 runs (10 atoms): from 14 s (294 k-points, light settings) to 31 s (288 k-points, spin-polarised, light settings) on 4 vCPUs (AMD EPYC), summing to 2.0 min.", "r²SCAN single point, 7 runs (spin-polarised): from 19 s to 51 s (both of those: 20 atoms, 150 k-points, light settings) on 16 vCPUs (AMD EPYC), summing to 3.7 min.", "r²SCAN relaxation, 2 runs (spin-polarised): 23 s (10 atoms, 256 k-points, 5 steps) and 38 s (20 atoms, 128 k-points, 4 steps) on 16 vCPUs (AMD EPYC).", "r²SCAN single point with band energies (20 atoms, 294 k-points, bands at 88 k-points, spin-polarised): 94 s on 16 vCPUs (AMD EPYC).", "Together these used 1.8 vCPU-hours."]}}